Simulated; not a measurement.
{"formula": "ScTiCu", "space_group": "P4/nmm", "property": "orbital make-up of the electronic states", "method": {"name": "r²SCAN, with Löwdin's projections of the states", "program": "our DFT code", "known_error": "In our tests on 61 crystals, our DFT code and VASP agreed within 0.05 eV on a centre and 1 point on a share nine times in ten, but another choice of orbitals often changes a share by 10 to 60% of itself, and typically moves a centre by 0.1 eV, or by 0.3 for an early metal's d and 0.7 for a metal's p."}, "notes": ["Our DFT code projects the states on free atoms' orbitals, made orthogonal by Löwdin's method, and our own script averages over energy, so counts and shares are approximate.", "A shell's centre is the mean energy of the middle 80% of its filled states, over all its element's atoms, and its marks are the means around their 10% and 90% points. Its count includes its share of the bonds, so a formally empty shell has one too.", "Energies are from the Fermi level, and states are counted down to −12 eV, or −17 for Sc 3d and Ti 3d. A shell may have gaps between its marks, so its centre is a mean and needn't be a level. Weight in a distant band can pull a mark far out, and the centre too.", "Densities of states are of both spins, and are converged to about 5%, except beside narrow peaks and in dips. Those at the Fermi level are averaged over about 0.1 eV, so beside a steep edge they take in its tail.", "The rest of the states lies in shells that aren't named, such as most elements' outer s, or in no orbital, as between the atoms. Most metals' empty p shells aren't projected on, so their neighbours' counts and shares take in part of that weight.", "The d shell of Sc is wide enough to take in part of the neighbours' states, so its weight in the filled states and at the Fermi level can be too high."], "caution": "The crystal's structure or ground state is in some doubt; see the notes after the results.", "values": {"filled_shells": {"Sc 3d": {"electrons_per_atom": 1.9, "centre_eV": -1.21, "lower_mark_eV": -3.7, "upper_mark_eV": -0.1}, "Ti 3d": {"electrons_per_atom": 3.0, "centre_eV": -1.38, "lower_mark_eV": -3.8, "upper_mark_eV": -0.2}, "Cu 3d": {"electrons_per_atom": 9.7, "centre_eV": -3.5, "lower_mark_eV": -4.0, "upper_mark_eV": -2.7}}, "states_at_the_fermi_level_per_eV_per_atom": 1.16, "mean_states_per_eV_per_atom_in_ranges_from_the_fermi_level": {"−1.5 to 0 eV": 0.95, "−0.3 to 0 eV": 1.22, "0 to 0.3 eV": 1.08, "0 to 1.5 eV": 1.22}, "shares_at_the_fermi_level_percent": {"Sc 3d": 45, "Ti 3d": 29, "Cu 3d": 4, "the rest": 22}, "states_at_the_fermi_level_per_eV_per_atom_of_its_element": {"Sc 3d": 1.57, "Ti 3d": 1.01, "Cu 3d": 0.15}}, "structure": {"origin_choice": 2, "cell": {"a": 3.085, "c": 10.936}, "sites": [["Sc", "2c", 0.25, 0.25, 0.1191], ["Ti", "2c", 0.25, 0.25, 0.4205], ["Cu", "2c", 0.25, 0.25, 0.7143]], "relaxed_in": "r²SCAN", "starting_structure": "a calculated one from the Open Quantum Materials Database"}, "ground_state": {"method": "r²SCAN", "program": "our DFT code", "energy_above_hull_meV_per_atom": 82, "magnetic_order": "ferromagnetic", "kind_of_order_is_decided_in_this_method": false}, "notes_on_the_results": {"notes": ["Within 1.5 eV of the Fermi level the density of states, per eV and atom and averaged over about 0.1 eV, is highest (1.98) at +1.05 eV. Within 1.5 eV of the Fermi level it is lowest (0.46) at −1.30 eV.", "The remaining notes are on the crystal's structure and ground state.", "The magnetic order is undecided, since the lowest states are too close to rank with confidence. DFT often gives a metal weak moments that the real one lacks, so this one's may not be real."]}, "run_times": {"this_property": ["Our DFT code, r²SCAN single point with density of states (6 atoms, 576 k-points, 2,646-point k-mesh for the density of states, spin-polarised): 33 s on 16 vCPUs (AMD EPYC)."]}}